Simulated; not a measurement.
{"formula": "Ni2Se3O8", "space_group": "C2/c", "property": "band gap", "method": {"name": "HSE06, without phonons or spin–orbit coupling", "program": "dft", "known_error": "In our tests on 44 magnetic insulators of 3d metals, HSE06 missed the measured gap, mostly an edge of absorption, by 0.7 eV on average, and was usually too wide."}, "notes": ["Whether the gap is direct is judged in the zone of the magnetic cell, which is twice as large as the crystal's primitive cell and folds its bands.", "Excitations within a partly filled d shell can absorb light far below this gap.", "The remaining notes are on the crystal's structure and ground state.", "r²SCAN+U can choose the wrong magnetic order, or give one to a crystal that really has none."], "structure": {"cell": {"a": 12.41, "b": 5.223, "c": 11.421, "beta": 100.78}, "sites": [["Ni", "8f", 0.2379, 0.156, 0.3588], ["Se", "4e", 0, 0.8681, 0.25], ["Se", "8f", 0.1463, 0.1379, 0.068], ["O", "8f", 0.0781, 0.066, 0.3454], ["O", "8f", 0.1115, 0.1485, 0.6326], ["O", "8f", 0.2034, 0.3111, 0.1915], ["O", "8f", 0.2374, 0.4941, 0.4649]], "relaxed_in": "r²SCAN+U (U = 2.4 eV on Ni)", "starting_structure": "a guess, made by putting other elements into another crystal's structure, and relaxing or resizing it with learned potentials"}, "values": {"band_gap_eV": 4.61, "gap_type": "direct", "least_direct_gap_eV": 4.61, "sizes_of_the_largest_moments_within_atomic_spheres_μB": {"Ni": 1.72}}, "ground_state": {"method": "r²SCAN+U", "program": "dft", "energy_above_hull_meV_per_atom": 20, "band_gap_eV": 3.59, "magnetic_order": "antiferromagnetic"}, "run_times": {"this_property": ["HSE06 single point with band energies (52 atoms, 8 k-points, bands at 6 k-points, spin-polarised): 70 s on 32 vCPUs (AMD EPYC)."]}}